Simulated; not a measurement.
{"formula": "InPS4", "space_group": "C2/m", "property": "electric field gradients and quadrupole couplings", "method": {"name": "r²SCAN+rVV10", "program": "dft", "known_error": "In our tests on 74 crystals, 83 quadrupole couplings of various elements lay typically 10% from the measured ones, and within 25% four times in five, though small ones can be far off."}, "notes": ["The gradients are for atoms at rest. Vzz is the tensor's principal value of largest size. A coupling is the size of eQVzz/h, for the isotope's tabulated quadrupole moment Q (Stone, IAEA, INDC(NDS)-0833, 2021). A site's number counts its element's sites in the structure's order.", "Spin–orbit coupling is left out, which can move the gradients at and beside In. In our tests it moved some heavy elements' by next to nothing, and Bi's in Bi₂Se₃ by over half.", "The remaining notes are on the crystal's structure and ground state.", "The gap in r²SCAN+rVV10 is typically 20 to 30% too narrow, by our tests."], "caution": "Some of these results are doubtful; see the notes after them.", "values": {"sites": {"In": {"Vzz_1e21_V_per_m2": -10.3, "asymmetry": 0.33, "Vzz_axis": "towards a neighbouring S", "isotope": "115In", "quadrupole_coupling_size_MHz": 193, "highest_NQR_line_MHz": 31.9}, "P": {"Vzz_1e21_V_per_m2": 1.98, "asymmetry": 0.85}, "S1": {"Vzz_1e21_V_per_m2": 17.7, "asymmetry": 0.1, "isotope": "33S", "quadrupole_coupling_size_MHz": 29.6, "highest_NQR_line_MHz": 14.9}, "S2": {"Vzz_1e21_V_per_m2": 15.8, "asymmetry": 0.46, "isotope": "33S", "quadrupole_coupling_size_MHz": 26.5, "highest_NQR_line_MHz": 13.7}, "S3": {"Vzz_1e21_V_per_m2": 17.9, "asymmetry": 0.7, "isotope": "33S", "quadrupole_coupling_size_MHz": 30.0, "highest_NQR_line_MHz": 16.2}}}, "structure": {"cell": {"a": 11.18, "b": 8.024, "c": 6.104, "beta": 93.38}, "sites": [["In", "4g", 0, 0.2462, 0], ["P", "4i", 0.2004, 0, 0.829], ["S", "4i", 0.1488, 0, 0.1489], ["S", "4i", 0.3855, 0, 0.7899], ["S", "8j", 0.1366, 0.2129, 0.6838]], "relaxed_in": "r²SCAN+rVV10", "starting_structure": "a calculated one from the Open Quantum Materials Database"}, "ground_state": {"method": "r²SCAN+rVV10", "program": "dft", "energy_above_hull_meV_per_atom": 13, "magnetic_order": "none"}, "notes_on_the_results": {"notes": ["By Löwdin's projections, In's p orbital along the axis of Vzz holds 0.54 electrons, and the two across it 0.50 each on average. These counts move charge from anions to cations, so they compare only between sites with like neighbours, and to about 0.03 electron. In our tests an imbalance of under 0.2 electron followed the gradient poorly.", "Where the asymmetry is near 1, Vzz's sign and axis say little.", "The remaining notes are on the crystal's structure and ground state.", "Another structure of this formula, a measured one (COD 2106498) in space group I-4, lies 12 meV per atom below the crystal."]}, "run_times": {"this_property": ["r²SCAN+rVV10 single point with electric field gradients (12 atoms, 144 k-points): 7 s on 16 vCPUs (AMD EPYC).", "r²SCAN+rVV10 single point (12 atoms, 144 k-points): 9 s on 16 vCPUs (AMD EPYC).", "Together these used 4.3 vCPU-minutes."]}}